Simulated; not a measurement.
{"formula": "Sr3La4O9", "space_group": "Cc", "property": "Bader charges", "method": {"name": "r²SCAN, with Bader's analysis of the density", "program": "our DFT code", "known_error": "In our tests on over 100 crystals, our DFT code's and VASP's mean charges of an element differed by 0.01 e in the median, and by about 0.3 e at most, in perchlorates, where our DFT code's match a calculation with all the electrons."}, "notes": ["A Bader charge is not an oxidation state: in a salt it's usually smaller, and in an alloy it also counts how the atoms share the space.", "Our own script averages the atoms' charges, and gives any maximum of the density on a bond between two like atoms of a non-metal or metalloid to those atoms.", "The remaining notes are on the crystal's structure and ground state.", "The gap in r²SCAN is typically 20 to 30% too narrow, by our tests."], "values": {"mean_charges_e": {"Sr": 1.57, "La": 2.04, "O": -1.43}, "mean_basin_volumes_Å3": {"Sr": 16.6, "La": 18.6, "O": 15.2}}, "structure": {"cell": {"a": 11.781, "b": 7.293, "c": 13.427, "beta": 115.21}, "sites": [["Sr", "4a", 0, 0.0652, 0], ["Sr", "4a", 0.0964, 0.1603, 0.276], ["Sr", "4a", 0.1809, 0.4188, 0.9453], ["La", "4a", 0.0961, 0.3593, 0.6592], ["La", "4a", 0.3056, 0.1249, 0.5674], ["La", "4a", 0.3541, 0.3124, 0.225], ["La", "4a", 0.376, 0.1292, 0.863], ["O", "4a", 0.0643, 0.1377, 0.847], ["O", "4a", 0.0927, 0.2656, 0.4725], ["O", "4a", 0.1281, 0.3467, 0.1071], ["O", "4a", 0.1983, 0.0576, 0.682], ["O", "4a", 0.2924, 0.4299, 0.8196], ["O", "4a", 0.3316, 0.1756, 0.3971], ["O", "4a", 0.3696, 0.1863, 0.0443], ["O", "4a", 0.3823, 0.4195, 0.622], ["O", "4a", 0.481, 0.0244, 0.7516]], "relaxed_in": "r²SCAN", "starting_structure": "a calculated one from the Materials Project"}, "ground_state": {"method": "r²SCAN", "program": "our DFT code", "energy_above_hull_meV_per_atom": 38, "magnetic_order": "none"}, "run_times": {"this_property": ["Our DFT code, r²SCAN single point with Bader charges (32 atoms, 80 k-points): 41 s on 16 vCPUs (AMD EPYC)."]}}